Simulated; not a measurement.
{"formula": "RbCo2RhCl8", "space_group": "R-3", "property": "electric field gradients and quadrupole couplings", "method": {"name": "r²SCAN+U+rVV10 (U = 2.3 eV on Co)", "program": "dft", "known_error": "In our tests on 74 crystals, none a known magnet or with a U, 83 quadrupole couplings lay typically 10% from the measured ones, but small ones can be far off, and in four salts with nearly degenerate d orbitals Fe's Mössbauer splittings were mostly 1.6 to 3 times too large."}, "notes": ["The gradients are for atoms at rest. Vzz is the tensor's principal value of largest size. A coupling is the size of eQVzz/h, for the isotope's tabulated quadrupole moment Q (Stone, IAEA, INDC(NDS)-0833, 2021). A site's number counts its element's sites in the structure's order.", "The gradients are those of the magnetic state, whose order, uneven filling of the orbitals or slight distortion can give a site a gradient or an asymmetry that the structure's symmetry forbids. Where it makes a site's atoms differ, the largest is given. An NQR line leaves out the hyperfine field of that order, which would split it.", "The remaining notes are on the crystal's structure and ground state.", "In our tests on five chlorides and bromides, the gap in r²SCAN with a U was up to 1.5 eV too narrow.", "r²SCAN+U+rVV10 can choose the wrong magnetic order, or give one to a crystal that really has none."], "caution": "The crystal's structure or ground state is in some doubt; see the notes after the results.", "values": {"sites": {"Rb": {"Vzz_1e21_V_per_m2": 3.76, "asymmetry": 0.0, "isotope": "87Rb", "quadrupole_coupling_size_MHz": 12.1, "highest_NQR_line_MHz": 6.07}, "Co": {"Vzz_1e21_V_per_m2": 1.23, "asymmetry": 0.0, "isotope": "59Co", "quadrupole_coupling_size_MHz": 12.4, "highest_NQR_line_MHz": 2.67}, "Rh": {"Vzz_1e21_V_per_m2": -0.76, "asymmetry": 0.0}, "Cl1": {"Vzz_1e21_V_per_m2": 10.2, "asymmetry": 0.0, "Vzz_axis": "along c (towards a neighbouring Co)", "isotope": "35Cl", "quadrupole_coupling_size_MHz": 20.2, "highest_NQR_line_MHz": 10.1}, "Cl2": {"Vzz_1e21_V_per_m2": 18.3, "asymmetry": 0.7, "Vzz_axis": "towards a neighbouring Rh", "isotope": "35Cl", "quadrupole_coupling_size_MHz": 36.1, "highest_NQR_line_MHz": 19.5}}}, "structure": {"cell": {"a": 6.092, "c": 26.595}, "sites": [["Rb", "3a", 0, 0, 0], ["Co", "6c", 0, 0, 0.2403], ["Rh", "3b", 0, 0, 0.5], ["Cl", "6c", 0, 0, 0.3233], ["Cl", "18f", 0.0279, 0.3264, 0.5513]], "relaxed_in": "r²SCAN+U+rVV10 (U = 2.3 eV on Co)", "starting_structure": "a calculated one from the Alexandria database"}, "ground_state": {"method": "r²SCAN+U+rVV10", "program": "dft", "energy_above_hull_meV_per_atom": 71, "magnetic_order": "ferromagnetic", "kind_of_order_is_decided_in_this_method": false}, "notes_on_the_results": {"notes": ["By Löwdin's projections, Cl1's p orbital along the axis of Vzz holds 1.77 electrons, and the two across it 1.94 each on average; Cl2's p orbital along the axis of Vzz holds 1.62 electrons, and the two across it 1.92 each on average. These counts move charge from anions to cations, so they compare only between sites with like neighbours, and to about 0.03 electron. In our tests such counts followed large changes of a gradient, but not always those of about 10%.", "The remaining notes are on the crystal's structure and ground state.", "The magnetic order is undecided, since the lowest states are too close to rank with confidence.", "The electrons with a U may settle in several states, and this is the lowest that a search found in this cell."]}, "run_times": {"this_property": ["r²SCAN+U+rVV10 single point with electric field gradients (12 atoms, 200 k-points, spin-polarised): 26 s on 16 vCPUs (Intel Xeon).", "r²SCAN+U+rVV10 single point (12 atoms, 200 k-points, spin-polarised): 96 s on 16 vCPUs (Intel Xeon).", "Together these used 33 vCPU-minutes."]}}